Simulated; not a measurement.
{"material": "amorphous SiO₂/largely crystalline HfO₂ with an oxide layer of 75% Y and 25% Lu", "family": "dipole layers between amorphous silica and largely crystalline hafnia", "design": {"dopant": "Y", "codopant": "Lu", "share": 25}, "added_cations_1e14_per_cm2": {"Lu": 1.81, "Y": 5.44}, "method": "Learned potentials made this structure. NEP89 quenched the two films, and PET-MAD relaxed them, and then, with every mass set to 25 u, melted the middle of the stack at 5000 K, held it at 3200 K for 4.5 ps, cooled it to 1400 K in 9 ps and then to 100 K, and relaxed it. r²SCAN at 500 eV (PAW, Γ point, dipole correction) then relaxed it for up to 12 steps, towards 0.12 eV/Å. Atoms tagged 0 stayed where the potentials put them, and those tagged 2 moved as one body. The undoped stacks' and crystalline oxides' values were calculated beforehand in the DFT code, with the same PAW files. A threshold shift is the vacuum step of a blank, which is the same stack with a layer of HfO₂, less this stack's.", "check_against_measurements": "This method missed its check: for six elements, differences between mean shifts were 0.32 V off, where 0.25 was allowed and predicting no change gives 0.44. That supports a large change's direction, and not its size. The other quantities are unchecked. No measured shift was compared for Lu. Measured with Y alone, in other stacks: −0.14 V for 0.1 nm of its oxide, and −0.22 V for 0.7 nm (Zheng et al., IEEE Transactions on Electron Devices, 2022).", "limits": "There is no silicon channel, gate metal or fixed charge, and the layer was put at the interface by hand. The potentials have no explicit long-range electrostatics. PET-MAD's energies favour large dipoles more than r²SCAN's do, so it probably exaggerates differences between layers. The slab's free faces can set its gap. The melt's height is fixed by an assumed volume for each oxide, which the added thickness mostly repeats.", "note": "This is one small glass. Its step scatters from glass to glass by 0.6 to 1.2 V, depending on the layer, so only the mean of many is a prediction. A state's shares are as the DFT code divides it among the atoms, and another division would give other shares.", "zero_of_the_shifts": "The blank only adds HfO₂ to HfO₂, which should shift nothing, yet its vacuum step lies 0.26 ± 0.05 V from that of the stack with no layer, for an unknown cause. So the zero of these shifts is unsure by about that much, and those from the blank were mostly more negative than the measured ones.", "threshold_shift_of_all_cells_V": {"mean": -0.288, "standard_error": 0.077, "cells": 128, "mean_from_the_stack_with_no_layer": -0.024}, "r2SCAN": {"vacuum_step_hafnia_less_silica_eV": -1.198, "slab_gap_eV": 3.759, "highest_filled_state_shares": {"Si": 0.03, "O": 0.95, "Hf": 0.0, "Y": 0.02, "Lu": 0.0}, "lowest_empty_state_shares": {"Si": 0.0, "O": 0.4, "Hf": 0.57, "Y": 0.03, "Lu": 0.0}, "threshold_shift_V": -0.275, "largest_force_left_eV_per_angstrom": 0.616, "dopants": {"Lu": {"effective_coordination_number": 5.34, "oxygen_bond_angstrom": 2.23, "share_of_its_oxygens_on_Si": 0.42, "share_of_its_oxygens_on_Hf": 0.75}, "Y": {"effective_coordination_number": 4.47, "oxygen_bond_angstrom": 2.222, "share_of_its_oxygens_on_Si": 0.45, "share_of_its_oxygens_on_Hf": 0.5}}, "Si_O_Si_bridges": 37, "oxygens_on_one_Si": 21, "O_O_bonds": 0}, "structure_from_the_learned_potentials": {"cell_angstrom": [10.5, 10.5, 29.0], "elements": "Si Si O O O O O Si O O Si O O O Si O O O Si O O Si Si O O O O Si O O O O Si O Si O Si O Si O O O O O Si O Si Si Si O O Si Si O O O O O O Si O O O O O Si O Si Si O Si O O O O Hf O Hf Hf Hf O O O O O O Hf Hf Hf O O O Hf Hf Hf O O O O O Hf O O O O Hf Hf O O Hf O Hf O O O Hf Hf O O O Hf Hf O O Hf O Hf Hf O Hf O Hf O O O O O O O O O O O O O O Y O Y Y O O O Y Lu O O Y Lu O O Y O O", "tags": "00011101010000001100100100011011000111101101111110000000010110110001011022212212211211211212211211212222111122221212121212111122212211111111222211111111111111111111", "positions_angstrom": [[7.484, 8.54, 6.078], [7.099, 0.85, 6.067], [1.597, 6.34, 5.736], [10.12, 1.637, 13.475], [7.928, 1.013, 18.532], [0.322, 4.951, 12.767], [4.735, 9.194, 8.745], [10.044, 1.461, 11.872], [6.748, 2.186, 5.2], [7.322, 8.893, 10.757], [2.865, 2.581, 6.203], [6.34, 3.605, 7.311], [8.898, 7.745, 6.125], [1.711, 3.65, 5.766], [1.023, 4.974, 6.377], [5.766, 0.5, 6.966], [3.367, 0.064, 15.54], [5.125, 0.555, 13.597], [5.43, 6.338, 5.842], [4.28, 2.982, 5.563], [3.977, 8.611, 13.999], [6.027, 9.98, 8.217], [9.657, 0.68, 7.897], [7.517, 0.921, 14.424], [5.428, 6.012, 7.457], [2.886, 7.628, 7.693], [1.308, 4.886, 7.979], [3.82, 10.199, 13.946], [9.155, 6.843, 10.655], [9.919, 5.189, 6.186], [6.74, 0.442, 9.416], [1.116, 6.092, 10.379], [6.574, 5.019, 8.093], [10.076, 2.051, 8.691], [5.82, 3.424, 5.77], [1.39, 3.341, 9.944], [2.418, 1.527, 11.963], [6.548, 2.081, 11.993], [1.42, 5.506, 11.831], [6.456, 7.503, 5.412], [2.638, 0.266, 13.013], [9.652, 4.649, 9.349], [7.07, 8.876, 7.626], [5.48, 6.672, 12.098], [6.305, 1.666, 13.525], [6.332, 4.722, 9.643], [9.84, 5.338, 16.745], [1.94, 0.692, 16.094], [8.067, 10.177, 10.244], [3.097, 2.569, 7.802], [2.08, 8.963, 5.606], [1.762, 10.338, 6.437], [2.645, 7.499, 6.088], [8.332, 1.097, 7.086], [2.472, 10.2, 7.881], [7.482, 9.965, 5.266], [10.321, 6.966, 8.136], [2.893, 8.345, 10.075], [4.007, 6.961, 5.399], [10.138, 6.199, 9.615], [0.984, 1.018, 11.274], [2.395, 1.121, 5.682], [9.227, 10.134, 9.071], [3.652, 4.528, 9.519], [0.201, 0.15, 6.766], [9.241, 6.435, 7.015], [7.943, 5.784, 7.706], [10.27, 3.232, 9.748], [3.154, 8.936, 8.614], [8.88, 0.307, 11.572], [2.416, 3.845, 8.78], [5.884, 4.93, 5.114], [5.565, 4.178, 21.87], [5.567, 7.679, 21.863], [8.092, 0.685, 22.064], [7.893, 3.234, 18.461], [8.089, 7.683, 22.061], [4.308, 0.678, 23.447], [6.119, 0.74, 19.612], [9.558, 4.181, 23.459], [2.838, 7.675, 22.054], [1.902, 9.552, 20.282], [1.73, 7.828, 17.879], [0.318, 0.691, 21.866], [5.921, 2.998, 14.357], [3.803, 6.907, 16.281], [4.31, 4.176, 23.452], [0.072, 8.804, 17.174], [7.161, 0.466, 16.509], [5.598, 2.43, 23.827], [6.804, 9.425, 20.236], [0.314, 4.178, 21.876], [9.558, 7.682, 23.448], [6.132, 4.122, 15.941], [4.912, 4.428, 19.764], [3.159, 2.424, 23.882], [1.584, 2.194, 20.174], [6.96, 2.543, 20.236], [0.35, 9.433, 23.81], [8.754, 9.684, 16.285], [1.727, 9.429, 22.343], [0.316, 7.677, 21.865], [2.842, 0.681, 22.056], [3.16, 9.426, 23.868], [6.002, 4.112, 18.2], [5.869, 7.634, 19.63], [1.086, 4.159, 19.49], [6.342, 5.913, 15.04], [8.409, 5.936, 23.88], [9.562, 0.682, 23.45], [5.569, 0.688, 21.868], [1.722, 2.428, 22.356], [10.114, 9.677, 18.782], [5.598, 9.429, 23.814], [9.808, 3.045, 19.172], [6.974, 5.931, 22.352], [2.839, 0.739, 19.556], [8.09, 4.182, 22.073], [1.539, 5.969, 20.251], [3.16, 5.931, 23.878], [2.541, 7.708, 19.644], [6.977, 9.433, 22.351], [9.898, 4.481, 15.398], [2.102, 5.029, 14.989], [2.826, 5.286, 16.794], [4.404, 1.908, 19.751], [4.307, 7.676, 23.442], [1.722, 5.926, 22.355], [8.411, 9.432, 23.879], [0.894, 3.557, 14.3], [0.349, 5.933, 23.826], [6.974, 2.432, 22.358], [4.173, 8.98, 19.187], [8.492, 4.961, 17.565], [2.987, 4.207, 18.761], [6.184, 9.376, 15.699], [6.577, 5.829, 20.234], [4.166, 6.377, 19.568], [0.724, 5.019, 17.636], [2.1, 2.877, 12.816], [8.41, 2.431, 23.886], [5.598, 5.93, 23.819], [0.35, 2.428, 23.829], [2.839, 4.177, 22.07], [8.407, 8.294, 13.805], [0.767, 10.075, 15.723], [7.61, 7.265, 12.03], [6.273, 7.707, 17.738], [9.768, 0.893, 19.87], [4.269, 6.507, 13.981], [3.658, 1.756, 10.96], [2.89, 5.915, 12.223], [9.555, 2.807, 11.126], [7.528, 7.643, 15.798], [9.249, 10.203, 14.191], [4.243, 4.1, 16.234], [5.536, 0.337, 17.746], [4.13, 6.554, 10.41], [4.53, 8.892, 16.867], [7.393, 2.569, 16.618], [9.709, 7.001, 16.573], [5.456, 2.652, 10.285], [1.528, 2.158, 15.648], [2.177, 0.593, 17.723]]}, "structure_after_r2SCAN": {"cell_angstrom": [10.5, 10.5, 29.0], "elements": "Si Si O O O O O Si O O Si O O O Si O O O Si O O Si Si O O O O Si O O O O Si O Si O Si O Si O O O O O Si O Si Si Si O O Si Si O O O O O O Si O O O O O Si O Si Si O Si O O O O Hf O Hf Hf Hf O O O O O O Hf Hf Hf O O O Hf Hf Hf O O O O O Hf O O O O Hf Hf O O Hf O Hf O O O Hf Hf O O O Hf Hf O O Hf O Hf Hf O Hf O Hf O O O O O O O O O O O O O O Y O Y Y O O O Y Lu O O Y Lu O O Y O O", "tags": "00011101010000001100100100011011000111101101111110000000010110110001011022212212211211211212211211212222111122221212121212111122212211111111222211111111111111111111", "positions_angstrom": [[7.484, 8.54, 6.078], [7.099, 0.85, 6.067], [1.597, 6.34, 5.736], [10.024, 1.475, 13.316], [7.642, 0.738, 18.292], [0.283, 4.526, 12.421], [4.735, 9.194, 8.745], [9.933, 1.342, 11.726], [6.748, 2.186, 5.2], [7.235, 8.76, 10.569], [2.865, 2.581, 6.203], [6.34, 3.605, 7.311], [8.898, 7.745, 6.125], [1.711, 3.65, 5.766], [1.023, 4.974, 6.377], [5.766, 0.5, 6.966], [3.111, -0.11, 15.155], [4.953, 0.355, 13.301], [5.43, 6.338, 5.842], [4.28, 2.982, 5.563], [3.833, 8.386, 13.727], [6.027, 9.98, 8.217], [9.657, 0.68, 7.897], [7.328, 0.733, 14.168], [5.428, 6.012, 7.457], [2.886, 7.628, 7.693], [1.308, 4.886, 7.979], [3.658, 9.956, 13.597], [9.199, 6.883, 10.645], [9.919, 5.189, 6.186], [6.753, 0.422, 9.384], [1.167, 6.042, 10.331], [6.574, 5.019, 8.093], [10.076, 2.051, 8.691], [5.82, 3.424, 5.77], [1.346, 3.528, 10.083], [2.342, 1.357, 11.744], [6.439, 1.965, 11.81], [1.463, 4.89, 11.442], [6.456, 7.503, 5.412], [2.533, -0.042, 12.57], [9.635, 4.669, 9.358], [7.07, 8.876, 7.626], [5.284, 6.586, 11.939], [6.113, 1.49, 13.308], [6.37, 4.703, 9.638], [9.477, 5.034, 16.381], [1.66, 0.396, 15.754], [8.018, 10.052, 10.156], [3.097, 2.569, 7.802], [2.08, 8.963, 5.606], [1.762, 10.338, 6.437], [2.645, 7.499, 6.088], [8.332, 1.097, 7.086], [2.472, 10.2, 7.881], [7.482, 9.965, 5.266], [10.321, 6.966, 8.136], [2.8, 8.427, 10.07], [4.007, 6.961, 5.399], [10.182, 6.228, 9.627], [0.861, 1.02, 11.034], [2.395, 1.121, 5.682], [9.226, 10.104, 9.031], [3.661, 4.501, 9.432], [0.201, 0.15, 6.766], [9.241, 6.435, 7.015], [7.943, 5.784, 7.706], [10.163, 3.234, 9.766], [3.154, 8.936, 8.614], [8.812, 0.133, 11.504], [2.409, 3.841, 8.747], [5.884, 4.93, 5.114], [5.083, 3.865, 21.508], [5.086, 7.365, 21.502], [7.611, 0.372, 21.703], [7.565, 2.947, 18.178], [7.608, 7.37, 21.7], [3.827, 0.365, 23.086], [5.777, 0.457, 19.273], [9.077, 3.867, 23.098], [2.357, 7.362, 21.693], [1.402, 9.243, 19.927], [1.381, 7.356, 17.524], [-0.164, 0.378, 21.504], [5.671, 2.795, 14.153], [3.442, 6.869, 15.94], [3.828, 3.863, 23.091], [-0.19, 8.46, 16.764], [6.943, 0.232, 16.216], [5.117, 2.117, 23.466], [6.369, 9.115, 19.89], [-0.168, 3.865, 21.515], [9.077, 7.368, 23.086], [5.957, 3.99, 15.677], [4.546, 4.068, 19.376], [2.677, 2.111, 23.52], [1.209, 1.821, 19.769], [6.486, 2.321, 19.876], [-0.132, 9.12, 23.449], [8.526, 9.453, 15.979], [1.245, 9.116, 21.981], [-0.165, 7.364, 21.504], [2.361, 0.368, 21.695], [2.678, 9.113, 23.507], [5.658, 3.822, 17.84], [5.453, 7.339, 19.264], [0.751, 3.832, 19.102], [6.198, 5.729, 14.699], [7.927, 5.623, 23.519], [9.08, 0.369, 23.089], [5.088, 0.375, 21.506], [1.241, 2.115, 21.994], [9.765, 9.238, 18.367], [5.116, 9.116, 23.453], [9.469, 2.762, 18.816], [6.493, 5.618, 21.991], [2.544, 0.32, 19.211], [7.608, 3.868, 21.712], [1.148, 5.653, 19.893], [2.678, 5.618, 23.517], [2.125, 7.396, 19.319], [6.496, 9.12, 21.99], [9.568, 4.166, 15.045], [1.74, 4.862, 14.843], [2.518, 5.251, 16.56], [4.02, 1.609, 19.385], [3.826, 7.362, 23.081], [1.24, 5.612, 21.994], [7.93, 9.119, 23.518], [0.696, 3.326, 14.083], [-0.133, 5.62, 23.465], [6.493, 2.119, 21.996], [3.73, 8.823, 18.898], [8.056, 4.678, 17.118], [2.657, 3.918, 18.387], [5.951, 9.192, 15.382], [6.138, 5.531, 19.871], [3.751, 6.123, 19.106], [0.311, 4.724, 17.331], [2.093, 2.578, 12.766], [7.929, 2.118, 23.525], [5.116, 5.617, 23.458], [-0.131, 2.115, 23.468], [2.357, 3.864, 21.708], [8.184, 8.092, 13.559], [0.535, 9.761, 15.304], [7.431, 7.058, 11.812], [5.917, 7.488, 17.406], [9.609, 0.54, 19.4], [4.085, 6.205, 13.81], [3.519, 1.709, 10.698], [2.873, 5.367, 12.026], [9.344, 2.674, 11.02], [7.259, 7.455, 15.506], [9.058, 9.984, 13.888], [4.066, 4.304, 15.824], [5.258, 0.119, 17.411], [3.872, 6.551, 10.375], [4.235, 8.765, 16.48], [7.114, 2.296, 16.352], [9.391, 6.699, 16.209], [5.362, 2.676, 10.172], [1.231, 1.892, 15.483], [1.854, 0.12, 17.373]]}, "run_times": ["melt and quench of 2 cells with the learned potential PET-MAD, 64 runs (164 atoms): 2,551 to 5,134 s each on 4 vCPUs (AMD EPYC, Intel Xeon).", "r²SCAN relaxation, 128 runs (164 atoms): 140 to 786 s each on 16 vCPUs (AMD EPYC, Intel Xeon).", "HSE06 single point, 4 runs (164 atoms): 558 to 772 s each on 16 vCPUs (AMD EPYC)."]}